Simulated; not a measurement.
{"formula": "Sr2BiRuO6", "space_group": "P2_1/c", "property": "magnetic ordering temperature, exchange couplings and magnons", "method": {"name": "r²SCAN fit to collinear orders' energies, with a classical Monte Carlo", "program": "The DFT code and UppASD 6.0.2", "known_error": "On insulators in our tests, it came within a quarter of the measured ordering temperature for 8 of 17, and was mostly too high."}, "notes": ["These values belong to the calculated collinear order, which may well not be the real one, and another order would have others.", "The couplings are from the energies of collinear orders, with the relaxed crystal held. 17 runs were made, in cells of up to 40 atoms. The k-meshes have 32 to 72 points.", "The Curie–Weiss temperature is much rougher than an ordering temperature, and can have the wrong sign where couplings compete.", "A coupling's neighbours are the number of such pairs that an atom of its first site has, on average.", "With the same couplings, quantum spins S would have mean-field and Curie–Weiss temperatures (S + 1)/S times as large as these classical ones.", "The values leave out spin–orbit coupling.", "The remaining notes are on the crystal's structure and ground state.", "With spin–orbit coupling a gap in r²SCAN is usually too narrow, so it needn't be nearer the real one than the gap without.", "The magnetic orders were compared without spin–orbit coupling, which is strong on Ru, and can change which is lowest.", "r²SCAN can choose the wrong magnetic order, or give one to a crystal that really has none."], "caution": "Some of these results are doubtful; see the notes after them.", "values": {"neel_temperature_K": null, "mean_field_temperature_K": null, "curie_weiss_temperature_K": -150, "model_keeps_the_order": null, "magnon_bandwidth_meV": null, "mean_spins_with_what_they_induce_μB": {"Ru": 3.0}, "chief_couplings": [{"pair": "Ru–Ru", "distance_Å": 5.8, "neighbours": 2, "spins": "parallel", "J_meV": -2.55}, {"pair": "Ru–Ru", "distance_Å": 5.84, "neighbours": 4, "spins": "opposed", "J_meV": -3.51}, {"pair": "Ru–Ru", "distance_Å": 5.88, "neighbours": 4, "spins": "opposed", "J_meV": -2.65}, {"pair": "Ru–Ru", "distance_Å": 5.94, "neighbours": 2, "spins": "parallel", "J_meV": -3.2}, {"pair": "Ru–Ru", "distance_Å": 8.27, "neighbours": 2, "spins": "parallel", "J_meV": -0.64}, {"pair": "Ru–Ru", "distance_Å": 8.3, "neighbours": 2, "spins": "parallel", "J_meV": -0.74}]}, "structure": {"cell": {"a": 5.797, "b": 5.945, "c": 10.06, "beta": 124.72}, "sites": [["Sr", "4e", 0.2617, 0.0471, 0.7498], ["Bi", "2a", 0, 0, 0], ["Ru", "2d", 0.5, 0, 0.5], ["O", "4e", 0.1831, 0.0313, 0.272], ["O", "4e", 0.2699, 0.6868, 0.0436], ["O", "4e", 0.369, 0.2277, 0.051]], "relaxed_in": "r²SCAN", "starting_structure": "a calculated one from the Alexandria database"}, "ground_state": {"method": "r²SCAN", "program": "dft", "energy_above_hull_meV_per_atom": 23, "magnetic_order": "antiferromagnetic"}, "notes_on_the_results": {"notes": ["They are fitted to E = −Σ J e·e over pairs of unit vectors, so a positive J favours parallel spins. There are 6 couplings, out to 8.3 Å, which take in those of longer bonds. The fit misses the energies by 0.31 meV per spin, where those energies span 25 meV per spin. So large a misfit could hide weak couplings that matter, so the results are rough.", "All of one atom's couplings add up to: Ru +10.4 meV. In such a sum each counts as positive where it favours this order. In the model, parallel spins lie 25 meV per spin above this order, with the structure held.", "Cooled in UppASD, the model ends in a spiral or canted state, 0.60 meV per spin below this order. That gain is 10.3% of the cooled state's energy. In that state the Ru–Ru pairs at 5.88 Å that are opposed in this order have a mean cosine of +0.17, and the Ru–Ru pairs at 5.94 Å that are parallel in this order have a mean cosine of −0.94. The gain is under twice what the fit misses its own energies by, so it doesn't show which state is really lower.", "In a classical Monte Carlo (UppASD) the cooled state orders at 16 K, against 45 K in mean field. Since that state isn't the collinear order that was calculated, neither of its temperatures is given as a value.", "The remaining notes are on the crystal's structure and ground state.", "Without a U, the gap in r²SCAN of a compound with moments on an open d shell can be several times too narrow."]}, "run_times": {"this_property": ["r²SCAN single point, 17 runs (spin-polarised): from 14 s (20 atoms, 72 k-points) to 32 s (40 atoms, 36 k-points) on 16 vCPUs (AMD EPYC), summing to 6.2 min.", "UppASD, classical Heisenberg Monte Carlo temperature scan with the model's ground state (2 spins and 16 couplings per cell, supercells of some thousands of spins): 26 s on 16 vCPUs (AMD EPYC).", "Together these used 1.8 vCPU-hours."]}}